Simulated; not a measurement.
{"formula": "YbAsO4", "space_group": "I4_1/amd", "property": "magnetic ordering temperature, exchange couplings and magnons", "method": {"name": "r²SCAN fit to collinear orders' energies, with a classical Monte Carlo", "program": "The DFT code and UppASD 6.0.2", "known_error": "Our tests had too few crystals with such spins to give its error."}, "notes": ["These values belong to the calculated collinear order, which may well not be the real one, and another order would have others.", "The Curie–Weiss temperature is much rougher than an ordering temperature, and can have the wrong sign where couplings compete.", "With the same couplings, quantum spins S would have mean-field and Curie–Weiss temperatures (S + 1)/S times as large as these classical ones.", "The remaining notes are on the crystal's structure and ground state.", "r²SCAN binds trivalent Yb too weakly, by about 0.6 eV for each Yb atom beyond its usual error, and divalent YbCl₂ by 0.4, in our tests against measurement. It also puts Yb's filled 4f levels too high, which narrows the gap of a compound of divalent Yb or closes it.", "Beside the open 4f shell of trivalent Ce, Eu or Yb, the gap in r²SCAN usually opens at the 4f levels, and was 4 to 8 times too narrow in our tests on five oxides.", "With spin–orbit coupling a gap in r²SCAN is usually too narrow, so it needn't be nearer the real one than the gap without.", "r²SCAN can choose the wrong magnetic order, or give one to a crystal that really has none."], "caution": "Some of these results are doubtful; see the notes after them.", "structure": {"origin_choice": 2, "cell": {"a": 6.985, "c": 6.245}, "sites": [["Yb", "4a", 0, 0.75, 0.125], ["As", "4b", 0, 0.25, 0.375], ["O", "16h", 0, 0.0676, 0.198]], "relaxed_in": "r²SCAN", "starting_structure": "a measured one from the Crystallography Open Database"}, "values": {"neel_temperature_K": null}, "ground_state": {"method": "r²SCAN", "program": "dft", "energy_above_hull_meV_per_atom": 0, "magnetic_order": "antiferromagnetic", "kind_of_order_is_decided_in_this_method": false}, "notes_on_the_results": {"notes": ["The fit is too poor for any of the figures below to be given as a value. Such a misfit comes from couplings of more than two spins, from orbitals that are filled differently in different orders, or from longer couplings than could be fitted.", "The couplings are from the energies of collinear orders, with the relaxed crystal held. 12 runs were made, in cells of up to 24 atoms, of which 1 is left out, for moments that changed their sizes or directions. The k-meshes have 54 to 125 points.", "They are fitted to E = −Σ J e·e over pairs of unit vectors, so a positive J favours parallel spins. There are 5 couplings, out to 7.0 Å, which take in those of longer bonds. Of the couplings, 3 are too small to tell from none, and taken as none. The fit misses the energies by 25 meV per spin, where those energies span 190 meV per spin. The spins are Yb 1.0 μB, by the orders' net moments. Spin–orbit coupling is left out, and the functional describes the f moments of Yb badly, so what follows may be far from the truth.", "The chief couplings in meV, each with the first atom's number of such neighbours and how their spins lie: Yb–Yb −18.2 (8 at 5.84 Å, half opposed), +16.8 (4 at 5.84 Å, half opposed).", "All of one atom's couplings add up to: Yb 0.00 meV. In such a sum each counts as positive where it favours this order. Couplings that aren't listed change these sums markedly. In the model, parallel spins lie 39 meV per spin above this order, with the structure held.", "Cooled in UppASD, the model ends in a spiral or canted state, 87 meV per spin below this order. In that state the Yb–Yb pairs at 5.84 Å that are parallel in this order have a mean cosine of −0.34, and the Yb–Yb pairs at 5.84 Å that are opposed in this order have a mean cosine of −0.34.", "In a classical Monte Carlo (UppASD) the cooled state orders at 509 K, against 673 K in mean field. That state isn't the collinear order that was calculated. The Curie–Weiss temperature is −305 K.", "The remaining notes are on the crystal's structure and ground state.", "The magnetic order is undecided, since the states that were compared may fill their orbitals differently."]}, "run_times": {"this_property": ["r²SCAN single point, 7 runs (24 atoms, spin-polarised): from 38 s (75 k-points) to 7.2 min (63 k-points) on 16 vCPUs (AMD EPYC), summing to 31 min.", "r²SCAN single point, 5 runs (spin-polarised): from 49 s (12 atoms, 5×5×5 k-mesh) to 6.2 min (24 atoms, 54 k-points) on 4 vCPUs (AMD EPYC), summing to 12 min.", "UppASD, classical Heisenberg Monte Carlo temperature scan with the model's ground state (4 spins and 24 couplings per cell, supercells of some thousands of spins): 30 s on 16 vCPUs (AMD EPYC).", "Together these used 9.2 vCPU-hours."]}}